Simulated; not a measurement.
{"formula": "PbSe", "space_group": "Fm-3m", "property": "the optical frequencies, with the atoms that move in each", "method": {"name": "lattice dynamics at Γ, starting from the crystal as relaxed in LAK", "program": "VASP 6.6.1", "run_in": "LAK", "as_run": ["VASP calculated the vibrations at Γ from displacements in LAK, for the relaxed crystal."], "by_quantity": ["highest phonon at Γ without LO–TO splitting: LAK; negative for an imaginary frequency, so the structure is unstable in this method"], "in_general": "The harmonic frequencies at the zone centre of the primitive cell are calculated in the ground state's own method and magnetic order, for a metal or an insulator. They leave out the longitudinal shift, anharmonicity and the rest of the zone, so they can't show that a crystal is stable. Against 15 or more crystals' measurements, r²SCAN's and HSE06's highest frequency was typically 2 or 3% off, more if soft. Our DFT code gives the force constants, or VASP the forces on displaced atoms, from which our own scripts take them. The scripts impose the crystal's symmetry and the acoustic sum rule, and find the modes.", "caveats": ["An imaginary frequency means that in LAK the crystal would distort along that vibration."]}, "notes": ["VASP calculated the vibrations at Γ from displacements in LAK, for the relaxed crystal."], "caution": "Some of these results are doubtful; see the notes after them.", "values": {"lowest_optical_vibration_at_Γ_in_cm⁻¹": -50, "highest_vibration_at_Γ_without_the_longitudinal_shift_in_cm⁻¹": -50}, "structure": {"cell": {"a": 6.328}, "sites": [["Pb", "4a", 0, 0, 0], ["Se", "4b", 0.5, 0.5, 0.5]], "relaxed_in": "LAK", "starting_structure": "a measured one from the Crystallography Open Database"}, "notes_on_the_results": {"notes": ["Optical vibrations at Γ in cm⁻¹: 50i (×3). Its kinetic energy is 72% Se and 28% Pb. In a polar crystal these are the transverse frequencies.", "An imaginary frequency means that in LAK the crystal would distort along that vibration. Moving the atoms along the vibration at 50i cm⁻¹ would lower the space group to I4mm, R3m or Imm2, or further, depending on how its components are combined.", "With an imaginary vibration, no element's frequency in step with its copies is given, nor the root mean square of all."]}, "run_times": {"this_calculation": ["VASP, LAK forces in one displaced cell for Γ phonons, 4 runs (2 atoms, 7×7×7 k-mesh): 30 to 42 s each on 16 vCPUs (AMD EPYC), summing to 2.5 min."]}}